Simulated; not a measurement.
{"formula": "CaIn2O4", "space_group": "Fd-3m", "property": "point defect", "of": {"defect": "interstitial Ca"}, "method": {"name": "HSE06 supercell at one k-point, with the atoms held where r²SCAN left them after a search in PBEsol, and corrected for its size", "program": "VASP 6.6.1, with our DFT code for the band gap and the permittivities, and pydefect 0.10.1 for the correction", "known_error": "This sort of defect wasn't checked systematically, but donors' levels deeper than 0.1 eV were 0.3 eV from measured ones on average, and anion vacancies' 0.5 eV."}, "notes": ["Charges from +2 to 0 were calculated, in a supercell of 84 atoms whose images lie 11.4 Å apart. There, at one mean-value k-point, away from Γ, VASP relaxed seven defect structures with PBEsol, and then, with r²SCAN, the best at each charge that the defect held. A relaxation stops, often at its first step in the second functional, once it is predicted to gain under 4 meV more in the first or 8 meV in the second, and that gain is counted. One that runs out of steps may have up to 50 meV left. The size correction (after Kumagai and Oba) uses a static permittivity of 9.3.", "Only its likeliest places were calculated, so a lower one may have been missed. Only the nearest neighbours are listed, so longer bonds may be left out.", "The remaining notes are on the crystal's structure and ground state.", "The gap in r²SCAN is typically 20 to 30% too narrow, by our tests."], "caution": "Some of these results are doubtful; see the notes after them.", "values": {"host_band_gap_eV": 3.56, "stable_charges": [2, 1, 0], "further_charges_may_be_stable": true, "transition_levels": [{"charges": "+2/+1", "above_valence_band_eV": 3.36, "below_conduction_band_eV": 0.2, "kind": "shallow donor"}, {"charges": "+1/0", "above_valence_band_eV": 3.51, "below_conduction_band_eV": 0.05, "kind": "shallow donor"}]}, "structure": {"origin_choice": 2, "cell": {"a": 9.28}, "sites": [["Ca", "8a", 0.125, 0.125, 0.125], ["In", "16d", 0.5, 0.5, 0.5], ["O", "32e", 0.264, 0.264, 0.264]], "relaxed_in": "r²SCAN", "starting_structure": "a calculated one from the Materials Project"}, "ground_state": {"method": "r²SCAN", "program": "our DFT code", "energy_above_hull_meV_per_atom": 16, "magnetic_order": "none"}, "notes_on_the_results": {"notes": ["VASP then ran HSE06 on two of the defect's structures and on the perfect cell, with the atoms held. Those are the states that were stable in r²SCAN or might become so, and the hybrid hasn't tested any other charge. The valence-band top is the perfect cell's highest level, moved by r²SCAN's step from its k-point to the true top, and the gap of 3.6 eV is HSE06's by our DFT code.", "As the Fermi level rises through the gap, the defect's charge goes from +2 to +1, then 0. (+2/+1) is shallow: no deeper state of its electron was found, and a hydrogen-like model with a calculated band mass of 0.32 free-electron masses binds it by roughly 0.2 eV. (+1/0) is shallow: no deeper state of its electron was found, and a hydrogen-like model with a calculated band mass of 0.32 free-electron masses binds it by roughly 0.05 eV. No negative state was found to be stable in the gap.", "Counting from the valence-band top, the study from r²SCAN's energies, in the same gap, has (+2/+1) shallow, about 0.2 eV from the conduction-band bottom by a hydrogen-like model; (+1/0) shallow, about 0.05 eV from the conduction-band bottom by a hydrogen-like model.", "At a charge of +2, it has 6 O at 2.32 to 2.39 Å, and 2 Ca atoms have moved 1.5 Å away from it.", "In HSE06 some of the charge is in a band at a charge of +1, so that state is left out.", "No run was made at a negative charge, since the search stops where PBEsol shows no level of the defect's own for more electrons, so such a state isn't ruled out.", "These further numbers aren't settled. A state at a charge of +1 isn't counted, since some of the charge is in a band. If it is counted, then by HSE06's own states, at +2 and +1, (+2/+1) lies 0.25 eV inside the conduction band. The energy of so spread an electron depends on the cell. At its one k-point, the perfect crystal's lowest empty level lies 0.72 eV above the conduction-band bottom, and the electron gains up to 0.11 eV by exchange with itself.", "A shallow level's depth isn't the hybrid's own, since the model takes its mass and permittivity from the study in r²SCAN. HSE06 often makes so wide a gap too narrow, by a few tenths of an eV or, in the widest, by over 2 eV, so levels may lie further from one edge or both than is given, and one just inside the true gap may be missed.", "The remaining notes are on the crystal's structure and ground state.", "The crystal lies 16 meV per atom above another structure of this formula, one built by analogy with a form of SrIn₂O₄, in space group Pnma."]}, "run_times": {"this_property": ["Our DFT code, r²SCAN single point (14 atoms, 4×4×4 k-mesh): 6 s on 4 vCPUs (Intel Xeon).", "Our DFT code, HSE06 single point with band energies (14 atoms, 4×4×4 k-mesh, bands at 1 k-point): 21 s on 16 vCPUs (Intel Xeon).", "Our DFT code, r²SCAN single point with band energies (14 atoms, 5×5×5 k-mesh, bands at 4 k-points): 4 s on 4 vCPUs (Intel Xeon 6975P-C).", "Our DFT code, r²SCAN DFPT Γ-point phonons, permittivity and Born charges with their ground state (14 atoms, 4×4×4 k-mesh, further k-points of its own for the field's response): 55 s on 4 vCPUs (Intel Xeon 6975P-C).", "pydefect, finite-size charge corrections, 8 runs: 2 to 3 s each on 4 vCPUs (AMD EPYC), summing to 22 s.", "Its runs, timed or not, include those on the perfect crystal, and the semilocal search for the defect's structures."]}}